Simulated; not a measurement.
{"material": "amorphous Hf₀.₈Y₀.₂O₁.₉ on 4H-SiC", "family": "amorphous insulators on GaN and silicon carbide", "design": {"channel": "4H-SiC", "host": "Hf", "guest": "Y", "share": 0.2, "nitrogen": 0}, "what": "one periodic stack of amorphous Hf₀.₈Y₀.₂O₁.₉ and 4H-SiC(0001), with two interfaces", "formula": "Hf24Y6C120H24O69Si120", "method": "Quenched from the melt with the learned potential PET-MAD, and partly relaxed in r²SCAN with the channel's inner planes held. The barriers use this stack's line-up, HSE06 edges for the channel, and dielectric-dependent PBE0 edges for the vibrating glass. The channel is two mirrored halves, whose backs are capped with hydrogen and face each other across a gap.", "check_against_measurements": {"summary": "Barriers for holes were compared with 18 photoemission values from three groups, mostly of simple oxides on GaN. A change of insulator within one group's values was 0.63 eV off, against 1.03 eV for predicting no change, but among the metal oxides alone it was hardly better than predicting no change. Barriers for electrons failed the same check (1.6 eV off, no better than no change), and oxynitrides, the interface's own dipole and the other properties are unchecked.", "properties": {"barrier for holes": {"bar": "missed, with an error in a change of 0.63 eV, where 0.5 was allowed and predicting no change gives 1.03", "least_change_taken_as_resolved": "0.65 eV"}}, "failed": {"barrier for electrons": "an error in a change of 1.63 eV, against a bar of 0.50 and 1.60 for predicting no change"}}, "known_limit": "Against 12 measured cases on GaN and SiC, ten of this method's conduction edges were within about 0.8 eV, as often high as low. MgO's was about 3 eV too low, and that of an oxide of Al and Ti 1.5 eV too high. So a change in the barrier for electrons between insulators was no better than predicting none.", "caveats": ["By our own rule, a cell is partly crystallised if its cations' strongest Bragg peak is over half a perfect crystal's. Glassy ones have 0.15 to 0.4 of it, and some lie between.", "The hybrid's gaps of these glasses can miss those of real films by about 2 eV either way. Silica's is 9.9 eV against a measured 8.9 (Afanas'ev and Stesmans, 2000), and MgO's barriers on GaN are 2.3 eV for holes and 0.1 for electrons, against a measured 1.2 and 2.8 (Supardan and colleagues, 2019)."], "against_photoemission": "This very pair wasn't compared. In the check's HfO₂ on 4H-SiC, the insulator's conduction edge over the channel's valence edge is 0.23 eV above one group's measured value, and the barrier for holes is 0.57 eV above one group's measured value. This design may miss by another amount.", "quench_ps": 13.8, "partly_crystallised": false, "strongest_bragg_peak_of_the_cations": 0.336, "barriers_ev": {"electrons": 0.801, "holes": 2.351}, "r2scan_gap_at_one_k_point_ev": 2.659, "largest_force_left_ev_angstrom": 0.088, "structure_from_learned_potential": {"lattice_angstrom": [[9.228, 5.328, 0.0], [-9.228, 5.328, 0.0], [0.0, 0.0, 44.083]], "sites_fractional": [["Si", 0.0019, 0.5046, 0.6208], ["Si", 0.1727, 0.8392, 0.6209], ["Si", 0.9995, 0.0037, 0.6244], ["Si", 0.1738, 0.3409, 0.6237], ["Si", 0.3356, 0.6732, 0.6207], ["Si", 0.3336, 0.1691, 0.6237], ["Si", 0.5016, 0.5048, 0.6225], ["Si", 0.6697, 0.8406, 0.6229], ["Si", 0.5025, 0.0049, 0.6221], ["Si", 0.6666, 0.3392, 0.6219], ["Si", 0.8323, 0.6661, 0.6212], ["Si", 0.8398, 0.175, 0.6206], ["C", 0.1686, 0.671, 0.6069], ["C", 0.3368, 0.0056, 0.6072], ["C", 0.166, 0.1696, 0.6093], ["C", 0.3362, 0.5055, 0.6079], ["C", 0.5031, 0.8381, 0.6075], ["C", 0.4986, 0.3366, 0.6079], ["C", 0.6677, 0.6716, 0.6081], ["C", 0.8364, 0.0047, 0.6079], ["C", 0.6697, 0.1719, 0.6082], ["C", 0.8347, 0.5025, 0.6066], ["C", 0.0015, 0.8374, 0.6091], ["C", 0.007, 0.3398, 0.6074], ["Si", 0.167, 0.6674, 0.5643], ["Si", 0.3341, 0.0013, 0.5647], ["Si", 0.1661, 0.167, 0.5656], ["Si", 0.3336, 0.5004, 0.5648], ["Si", 0.5007, 0.8341, 0.5647], ["Si", 0.4993, 0.3337, 0.5651], ["Si", 0.6664, 0.6674, 0.565], ["Si", 0.8342, 0.0006, 0.5649], ["Si", 0.6668, 0.1675, 0.5649], ["Si", 0.8333, 0.5002, 0.5643], ["Si", 0.0002, 0.8346, 0.5652], ["Si", 0.0017, 0.3343, 0.5646], ["C", 0.1667, 0.5, 0.5504], ["C", 0.3333, 0.8333, 0.5504], ["C", 0.1667, 1.0, 0.5504], ["C", 0.3333, 0.3333, 0.5504], ["C", 0.5, 0.6667, 0.5504], ["C", 0.5, 0.1667, 0.5504], ["C", 0.6667, 0.5, 0.5504], ["C", 0.8333, 0.8333, 0.5504], ["C", 0.6667, 1.0, 0.5504], ["C", 0.8333, 0.3333, 0.5504], ["C", 0.0, 0.6667, 0.5504], ["C", 0.0, 0.1667, 0.5504], ["Si", 0.1667, 0.5, 0.5074], ["Si", 0.3333, 0.8333, 0.5074], ["Si", 0.1667, 1.0, 0.5074], ["Si", 0.3333, 0.3333, 0.5074], ["Si", 0.5, 0.6667, 0.5074], ["Si", 0.5, 0.1667, 0.5074], ["Si", 0.6667, 0.5, 0.5074], ["Si", 0.8333, 0.8333, 0.5074], ["Si", 0.6667, 1.0, 0.5074], ["Si", 0.8333, 0.3333, 0.5074], ["Si", 0.0, 0.6667, 0.5074], ["Si", 0.0, 0.1667, 0.5074], ["C", 0.1667, 0.6667, 0.4931], ["C", 0.3333, 0.0, 0.4931], ["C", 0.1667, 0.1667, 0.4931], ["C", 0.3333, 0.5, 0.4931], ["C", 0.5, 0.8333, 0.4931], ["C", 0.5, 0.3333, 0.4931], ["C", 0.6667, 0.6667, 0.4931], ["C", 0.8333, 0.0, 0.4931], ["C", 0.6667, 0.1667, 0.4931], ["C", 0.8333, 0.5, 0.4931], ["C", 0.0, 0.8333, 0.4931], ["C", 0.0, 0.3333, 0.4931], ["Si", 0.1667, 0.6667, 0.4503], ["Si", 0.3333, 0.0, 0.4503], ["Si", 0.1667, 0.1667, 0.4503], ["Si", 0.3333, 0.5, 0.4503], ["Si", 0.5, 0.8333, 0.4503], ["Si", 0.5, 0.3333, 0.4503], ["Si", 0.6667, 0.6667, 0.4503], ["Si", 0.8333, 0.0, 0.4503], ["Si", 0.6667, 0.1667, 0.4503], ["Si", 0.8333, 0.5, 0.4503], ["Si", 0.0, 0.8333, 0.4503], ["Si", 0.0, 0.3333, 0.4503], ["C", 1.0, 0.5, 0.4361], ["C", 0.1667, 0.8333, 0.4361], ["C", 0.0, 0.0, 0.4361], ["C", 0.1667, 0.3333, 0.4361], ["C", 0.3333, 0.6667, 0.4361], ["C", 0.3333, 0.1667, 0.4361], ["C", 0.5, 0.5, 0.4361], ["C", 0.6667, 0.8333, 0.4361], ["C", 0.5, 1.0, 0.4361], ["C", 0.6667, 0.3333, 0.4361], ["C", 0.8333, 0.6667, 0.4361], ["C", 0.8333, 0.1667, 0.4361], ["Si", 1.0, 0.5, 0.3932], ["Si", 0.1667, 0.8333, 0.3932], ["Si", 0.0, 0.0, 0.3932], ["Si", 0.1667, 0.3333, 0.3932], ["Si", 0.3333, 0.6667, 0.3932], ["Si", 0.3333, 0.1667, 0.3932], ["Si", 0.5, 0.5, 0.3932], ["Si", 0.6667, 0.8333, 0.3932], ["Si", 0.5, 1.0, 0.3932], ["Si", 0.6667, 0.3333, 0.3932], ["Si", 0.8333, 0.6667, 0.3932], ["Si", 0.8333, 0.1667, 0.3932], ["C", 0.1667, 0.6667, 0.3789], ["C", 0.3333, 0.0, 0.3789], ["C", 0.1667, 0.1667, 0.3789], ["C", 0.3333, 0.5, 0.3789], ["C", 0.5, 0.8333, 0.3789], ["C", 0.5, 0.3333, 0.3789], ["C", 0.6667, 0.6667, 0.3789], ["C", 0.8333, 0.0, 0.3789], ["C", 0.6667, 0.1667, 0.3789], ["C", 0.8333, 0.5, 0.3789], ["C", 0.0, 0.8333, 0.3789], ["C", 0.0, 0.3333, 0.3789], ["H", 0.1667, 0.6667, 0.3546], ["H", 0.3333, 0.0, 0.3546], ["H", 0.1667, 0.1667, 0.3546], ["H", 0.3333, 0.5, 0.3546], ["H", 0.5, 0.8333, 0.3546], ["H", 0.5, 0.3333, 0.3546], ["H", 0.6667, 0.6667, 0.3546], ["H", 0.8333, 0.0, 0.3546], ["H", 0.6667, 0.1667, 0.3546], ["H", 0.8333, 0.5, 0.3546], ["H", 0.0, 0.8333, 0.3546], ["H", 0.0, 0.3333, 0.3546], ["Si", 0.9983, 0.4976, 0.9985], ["Si", 0.1618, 0.8302, 0.0006], ["Si", 0.9962, 0.996, 0.9994], ["Si", 0.1673, 0.3338, 0.0015], ["Si", 0.3324, 0.6639, 0.0014], ["Si", 0.3321, 0.1636, 0.9999], ["Si", 0.4982, 0.4942, 0.9988], ["Si", 0.6633, 0.8293, 0.9988], ["Si", 0.4976, 0.9941, 0.0002], ["Si", 0.6627, 0.3278, 0.9983], ["Si", 0.8275, 0.6609, 0.0001], ["Si", 0.8318, 0.1645, 0.0001], ["C", 0.1644, 0.6647, 0.0139], ["C", 0.3313, 0.997, 0.0138], ["C", 0.1646, 0.1634, 0.0136], ["C", 0.3341, 0.4983, 0.0146], ["C", 0.4992, 0.8307, 0.0145], ["C", 0.4977, 0.3288, 0.014], ["C", 0.6623, 0.6631, 0.0136], ["C", 0.8307, 0.9959, 0.0135], ["C", 0.6633, 0.1627, 0.0136], ["C", 0.8303, 0.4948, 0.0132], ["C", 0.996, 0.8303, 0.0141], ["C", 0.9993, 0.3323, 0.0142], ["Si", 0.1659, 0.6662, 0.057], ["Si", 0.3333, 0.9998, 0.0571], ["Si", 0.1663, 0.166, 0.057], ["Si", 0.3339, 0.4998, 0.0573], ["Si", 0.5003, 0.8332, 0.0573], ["Si", 0.4998, 0.3327, 0.0568], ["Si", 0.6656, 0.666, 0.0567], ["Si", 0.8328, 0.9989, 0.0567], ["Si", 0.6659, 0.1662, 0.0568], ["Si", 0.8326, 0.4987, 0.0565], ["Si", 0.9991, 0.8329, 0.0571], ["Si", 0.9998, 0.3335, 0.057], ["C", 0.1667, 0.5, 0.0713], ["C", 0.3333, 0.8333, 0.0713], ["C", 0.1667, 1.0, 0.0713], ["C", 0.3333, 0.3333, 0.0713], ["C", 0.5, 0.6667, 0.0713], ["C", 0.5, 0.1667, 0.0713], ["C", 0.6667, 0.5, 0.0713], ["C", 0.8333, 0.8333, 0.0713], ["C", 0.6667, 1.0, 0.0713], ["C", 0.8333, 0.3333, 0.0713], ["C", 0.0, 0.6667, 0.0713], ["C", 0.0, 0.1667, 0.0713], ["Si", 0.1667, 0.5, 0.1142], ["Si", 0.3333, 0.8333, 0.1142], ["Si", 0.1667, 1.0, 0.1142], ["Si", 0.3333, 0.3333, 0.1142], ["Si", 0.5, 0.6667, 0.1142], ["Si", 0.5, 0.1667, 0.1142], ["Si", 0.6667, 0.5, 0.1142], ["Si", 0.8333, 0.8333, 0.1142], ["Si", 0.6667, 1.0, 0.1142], ["Si", 0.8333, 0.3333, 0.1142], ["Si", 0.0, 0.6667, 0.1142], ["Si", 0.0, 0.1667, 0.1142], ["C", 0.1667, 0.6667, 0.1285], ["C", 0.3333, 0.0, 0.1285], ["C", 0.1667, 0.1667, 0.1285], ["C", 0.3333, 0.5, 0.1285], ["C", 0.5, 0.8333, 0.1285], ["C", 0.5, 0.3333, 0.1285], ["C", 0.6667, 0.6667, 0.1285], ["C", 0.8333, 0.0, 0.1285], ["C", 0.6667, 0.1667, 0.1285], ["C", 0.8333, 0.5, 0.1285], ["C", 0.0, 0.8333, 0.1285], ["C", 0.0, 0.3333, 0.1285], ["Si", 0.1667, 0.6667, 0.1714], ["Si", 0.3333, 0.0, 0.1714], ["Si", 0.1667, 0.1667, 0.1714], ["Si", 0.3333, 0.5, 0.1714], ["Si", 0.5, 0.8333, 0.1714], ["Si", 0.5, 0.3333, 0.1714], ["Si", 0.6667, 0.6667, 0.1714], ["Si", 0.8333, 0.0, 0.1714], ["Si", 0.6667, 0.1667, 0.1714], ["Si", 0.8333, 0.5, 0.1714], ["Si", 0.0, 0.8333, 0.1714], ["Si", 0.0, 0.3333, 0.1714], ["C", 1.0, 0.5, 0.1855], ["C", 0.1667, 0.8333, 0.1855], ["C", 0.0, 0.0, 0.1855], ["C", 0.1667, 0.3333, 0.1855], ["C", 0.3333, 0.6667, 0.1855], ["C", 0.3333, 0.1667, 0.1855], ["C", 0.5, 0.5, 0.1855], ["C", 0.6667, 0.8333, 0.1855], ["C", 0.5, 1.0, 0.1855], ["C", 0.6667, 0.3333, 0.1855], ["C", 0.8333, 0.6667, 0.1855], ["C", 0.8333, 0.1667, 0.1855], ["Si", 1.0, 0.5, 0.2285], ["Si", 0.1667, 0.8333, 0.2285], ["Si", 0.0, 0.0, 0.2285], ["Si", 0.1667, 0.3333, 0.2285], ["Si", 0.3333, 0.6667, 0.2285], ["Si", 0.3333, 0.1667, 0.2285], ["Si", 0.5, 0.5, 0.2285], ["Si", 0.6667, 0.8333, 0.2285], ["Si", 0.5, 1.0, 0.2285], ["Si", 0.6667, 0.3333, 0.2285], ["Si", 0.8333, 0.6667, 0.2285], ["Si", 0.8333, 0.1667, 0.2285], ["C", 0.1667, 0.6667, 0.2428], ["C", 0.3333, 0.0, 0.2428], ["C", 0.1667, 0.1667, 0.2428], ["C", 0.3333, 0.5, 0.2428], ["C", 0.5, 0.8333, 0.2428], ["C", 0.5, 0.3333, 0.2428], ["C", 0.6667, 0.6667, 0.2428], ["C", 0.8333, 0.0, 0.2428], ["C", 0.6667, 0.1667, 0.2428], ["C", 0.8333, 0.5, 0.2428], ["C", 0.0, 0.8333, 0.2428], ["C", 0.0, 0.3333, 0.2428], ["H", 0.1667, 0.6667, 0.267], ["H", 0.3333, 0.0, 0.267], ["H", 0.1667, 0.1667, 0.267], ["H", 0.3333, 0.5, 0.267], ["H", 0.5, 0.8333, 0.267], ["H", 0.5, 0.3333, 0.267], ["H", 0.6667, 0.6667, 0.267], ["H", 0.8333, 0.0, 0.267], ["H", 0.6667, 0.1667, 0.267], ["H", 0.8333, 0.5, 0.267], ["H", 0.0, 0.8333, 0.267], ["H", 0.0, 0.3333, 0.267], ["Hf", 0.083, 0.3157, 0.7513], ["O", 0.6816, 0.863, 0.6598], ["Y", 0.8053, 0.1568, 0.9181], ["O", 0.0011, 0.6467, 0.894], ["O", 0.4953, 0.5389, 0.7164], ["Hf", 0.1812, 0.7161, 0.8695], ["O", 0.2549, 0.2967, 0.7439], ["O", 0.3271, 0.1562, 0.9614], ["O", 0.7916, 0.6263, 0.8305], ["Y", 0.1829, 0.1666, 0.6945], ["O", 0.665, 0.356, 0.6582], ["O", 0.9492, 0.1795, 0.7825], ["O", 0.9837, 0.1859, 0.7122], ["O", 0.3354, 0.6809, 0.6586], ["O", 0.4787, 0.2276, 0.7712], ["O", 0.6639, 0.0557, 0.8335], ["Y", 0.1666, 0.5081, 0.9312], ["Hf", 0.5025, 0.8611, 0.7539], ["Hf", 0.3481, 0.8604, 0.6887], ["O", 0.3239, 0.2967, 0.9057], ["O", 0.8397, 0.8371, 0.7944], ["O", 0.0186, 0.7324, 0.7743], ["O", 0.5716, 0.7376, 0.7769], ["Hf", 0.3574, 0.2062, 0.8076], ["Hf", 0.2111, 0.8957, 0.7526], ["O", 0.4811, 0.974, 0.9621], ["O", 0.4977, 0.477, 0.962], ["O", 0.1107, 0.4851, 0.7762], ["Y", 0.9714, 0.7766, 0.931], ["O", 0.3291, 0.8263, 0.7748], ["O", 0.8033, 0.3473, 0.768], ["Hf", 0.3455, 0.4653, 0.8725], ["Hf", 0.9685, 0.5285, 0.7907], ["O", 0.859, 0.1884, 0.6578], ["Hf", 0.9316, 0.3581, 0.6907], ["O", 0.8233, 0.653, 0.6582], ["Hf", 0.0067, 0.834, 0.8152], ["O", 0.6724, 0.5626, 0.7687], ["O", 0.3367, 0.66, 0.9642], ["Hf", 0.6392, 0.2248, 0.7363], ["O", 0.2909, 0.7757, 0.9165], ["Hf", 0.331, 0.9724, 0.9342], ["O", 0.7283, 0.1515, 0.7066], ["Hf", 0.1487, 0.1763, 0.9358], ["Hf", 0.7964, 0.0185, 0.6907], ["O", 0.4159, 0.5948, 0.9106], ["O", 0.5983, 0.9591, 0.9021], ["O", 0.1958, 0.3578, 0.6615], ["Hf", 0.7607, 0.7686, 0.752], ["O", 0.7993, 0.6852, 0.715], ["O", 0.0677, 0.6778, 0.8306], ["Hf", 0.4922, 0.783, 0.9313], ["O", 0.1393, 0.4594, 0.7123], ["O", 0.0005, 0.5011, 0.6578], ["Hf", 0.3412, 0.5465, 0.6908], ["Y", 0.8077, 0.4805, 0.8655], ["O", 0.8247, 0.6613, 0.9635], ["O", 0.1837, 0.8386, 0.6581], ["O", 0.2011, 0.5377, 0.8737], ["O", 0.1627, 0.7658, 0.7156], ["O", 0.0391, 0.2468, 0.912], ["O", 0.0941, 0.9549, 0.8524], ["Hf", 0.2745, 0.1042, 0.8733], ["O", 0.7152, 0.9009, 0.7286], ["O", 0.6484, 0.8258, 0.9615], ["O", 0.5028, 0.5137, 0.6603], ["O", 0.4251, 0.9992, 0.7257], ["O", 0.1903, 0.0105, 0.7928], ["O", 0.1575, 0.8395, 0.9628], ["O", 0.4583, 0.1743, 0.8422], ["O", 0.6596, 0.4813, 0.8996], ["O", 0.4147, 0.743, 0.7137], ["O", 0.1788, 0.3398, 0.9638], ["O", 0.4348, 0.4214, 0.7982], ["O", 0.6479, 0.3183, 0.9611], ["Hf", 0.5593, 0.0752, 0.8672], ["O", 0.33, 0.9283, 0.8679], ["Hf", 0.4749, 0.4077, 0.7518], ["O", 0.8301, 0.1655, 0.9639], ["O", 0.5019, 0.6, 0.8474], ["O", 0.0026, 0.0, 0.9613], ["Hf", 0.664, 0.4973, 0.6888], ["Hf", 0.784, 0.1869, 0.7998], ["O", 0.321, 0.1615, 0.6602], ["O", 0.6329, 0.0685, 0.7679], ["O", 0.7331, 0.2547, 0.8843], ["Hf", 0.5312, 0.3586, 0.9307], ["O", 0.2752, 0.2669, 0.8476], ["O", 0.1597, 0.9994, 0.9134], ["O", 0.8644, 0.3799, 0.8247], ["O", 0.5331, 0.321, 0.7169], ["O", 0.9903, 0.9996, 0.6634], ["Hf", 0.6189, 0.6237, 0.8105], ["O", 0.0115, 0.5026, 0.9615], ["Y", 0.0033, 0.7954, 0.69], ["O", 0.4939, 0.9953, 0.6588], ["O", 0.4526, 0.1437, 0.9065], ["O", 0.8088, 0.4246, 0.7104], ["O", 0.1074, 0.9774, 0.7236]]}, "structure_after_r2scan": {"lattice_angstrom": [[9.228, 5.328, 0.0], [-9.228, 5.328, 0.0], [0.0, 0.0, 44.083]], "sites_fractional": [["Si", 0.0008, 0.5025, 0.6207], ["Si", 0.1719, 0.8373, 0.6208], ["Si", 0.9987, 0.0021, 0.6241], ["Si", 0.1728, 0.3393, 0.6234], ["Si", 0.3348, 0.6714, 0.6205], ["Si", 0.3331, 0.1675, 0.6234], ["Si", 0.5011, 0.5034, 0.6223], ["Si", 0.6689, 0.839, 0.6225], ["Si", 0.5015, 0.003, 0.622], ["Si", 0.6659, 0.3374, 0.6217], ["Si", 0.8317, 0.6644, 0.6211], ["Si", 0.8388, 0.1732, 0.6204], ["C", 0.1678, 0.6693, 0.607], ["C", 0.336, 0.0041, 0.6073], ["C", 0.1656, 0.1684, 0.6092], ["C", 0.3357, 0.5043, 0.6079], ["C", 0.5022, 0.8365, 0.6074], ["C", 0.4982, 0.3353, 0.6079], ["C", 0.6675, 0.6703, 0.6081], ["C", 0.8358, 0.0034, 0.6078], ["C", 0.6689, 0.1703, 0.6082], ["C", 0.8342, 0.5012, 0.6066], ["C", 0.001, 0.8358, 0.6092], ["C", 0.0059, 0.3381, 0.6074], ["Si", 0.1668, 0.667, 0.5643], ["Si", 0.334, 0.001, 0.5647], ["Si", 0.1659, 0.1667, 0.5655], ["Si", 0.3336, 0.5003, 0.5648], ["Si", 0.5005, 0.8337, 0.5647], ["Si", 0.4992, 0.3334, 0.565], ["Si", 0.6664, 0.6671, 0.5649], ["Si", 0.8341, 0.0004, 0.5648], ["Si", 0.6666, 0.1672, 0.5649], ["Si", 0.8332, 0.4999, 0.5643], ["Si", 0.0001, 0.8341, 0.5652], ["Si", 0.0015, 0.334, 0.5646], ["C", 0.1667, 0.5, 0.5504], ["C", 0.3333, 0.8333, 0.5504], ["C", 0.1667, 1.0, 0.5504], ["C", 0.3333, 0.3333, 0.5504], ["C", 0.5, 0.6667, 0.5504], ["C", 0.5, 0.1667, 0.5504], ["C", 0.6667, 0.5, 0.5504], ["C", 0.8333, 0.8333, 0.5504], ["C", 0.6667, 1.0, 0.5504], ["C", 0.8333, 0.3333, 0.5504], ["C", 0.0, 0.6667, 0.5504], ["C", 0.0, 0.1667, 0.5504], ["Si", 0.1667, 0.5, 0.5074], ["Si", 0.3333, 0.8333, 0.5074], ["Si", 0.1667, 1.0, 0.5074], ["Si", 0.3333, 0.3333, 0.5074], ["Si", 0.5, 0.6667, 0.5074], ["Si", 0.5, 0.1667, 0.5074], ["Si", 0.6667, 0.5, 0.5074], ["Si", 0.8333, 0.8333, 0.5074], ["Si", 0.6667, 1.0, 0.5074], ["Si", 0.8333, 0.3333, 0.5074], ["Si", 0.0, 0.6667, 0.5074], ["Si", 0.0, 0.1667, 0.5074], ["C", 0.1667, 0.6667, 0.4931], ["C", 0.3333, 0.0, 0.4931], ["C", 0.1667, 0.1667, 0.4931], ["C", 0.3333, 0.5, 0.4931], ["C", 0.5, 0.8333, 0.4931], ["C", 0.5, 0.3333, 0.4931], ["C", 0.6667, 0.6667, 0.4931], ["C", 0.8333, 0.0, 0.4931], ["C", 0.6667, 0.1667, 0.4931], ["C", 0.8333, 0.5, 0.4931], ["C", 0.0, 0.8333, 0.4931], ["C", 0.0, 0.3333, 0.4931], ["Si", 0.1667, 0.6667, 0.4503], ["Si", 0.3333, 0.0, 0.4503], ["Si", 0.1667, 0.1667, 0.4503], ["Si", 0.3333, 0.5, 0.4503], ["Si", 0.5, 0.8333, 0.4503], ["Si", 0.5, 0.3333, 0.4503], ["Si", 0.6667, 0.6667, 0.4503], ["Si", 0.8333, 0.0, 0.4503], ["Si", 0.6667, 0.1667, 0.4503], ["Si", 0.8333, 0.5, 0.4503], ["Si", 0.0, 0.8333, 0.4503], ["Si", 0.0, 0.3333, 0.4503], ["C", 1.0, 0.5, 0.4361], ["C", 0.1667, 0.8333, 0.4361], ["C", 0.0, 0.0, 0.4361], ["C", 0.1667, 0.3333, 0.4361], ["C", 0.3333, 0.6667, 0.4361], ["C", 0.3333, 0.1667, 0.4361], ["C", 0.5, 0.5, 0.4361], ["C", 0.6667, 0.8333, 0.4361], ["C", 0.5, 1.0, 0.4361], ["C", 0.6667, 0.3333, 0.4361], ["C", 0.8333, 0.6667, 0.4361], ["C", 0.8333, 0.1667, 0.4361], ["Si", 1.0, 0.5, 0.3932], ["Si", 0.1667, 0.8333, 0.3932], ["Si", 0.0, 0.0, 0.3932], ["Si", 0.1667, 0.3333, 0.3932], ["Si", 0.3333, 0.6667, 0.3932], ["Si", 0.3333, 0.1667, 0.3932], ["Si", 0.5, 0.5, 0.3932], ["Si", 0.6667, 0.8333, 0.3932], ["Si", 0.5, 1.0, 0.3932], ["Si", 0.6667, 0.3333, 0.3932], ["Si", 0.8333, 0.6667, 0.3932], ["Si", 0.8333, 0.1667, 0.3932], ["C", 0.1667, 0.6667, 0.3789], ["C", 0.3333, 0.0, 0.3789], ["C", 0.1667, 0.1667, 0.3789], ["C", 0.3333, 0.5, 0.3789], ["C", 0.5, 0.8333, 0.3789], ["C", 0.5, 0.3333, 0.3789], ["C", 0.6667, 0.6667, 0.3789], ["C", 0.8333, 0.0, 0.3789], ["C", 0.6667, 0.1667, 0.3789], ["C", 0.8333, 0.5, 0.3789], ["C", 0.0, 0.8333, 0.3789], ["C", 0.0, 0.3333, 0.3789], ["H", 0.1667, 0.6667, 0.3546], ["H", 0.3333, 0.0, 0.3546], ["H", 0.1667, 0.1667, 0.3546], ["H", 0.3333, 0.5, 0.3546], ["H", 0.5, 0.8333, 0.3546], ["H", 0.5, 0.3333, 0.3546], ["H", 0.6667, 0.6667, 0.3546], ["H", 0.8333, 0.0, 0.3546], ["H", 0.6667, 0.1667, 0.3546], ["H", 0.8333, 0.5, 0.3546], ["H", 0.0, 0.8333, 0.3546], ["H", 0.0, 0.3333, 0.3546], ["Si", 0.9987, 0.4975, 0.9985], ["Si", 0.1625, 0.8297, 0.0009], ["Si", 0.996, 0.9953, 0.9994], ["Si", 0.1673, 0.3331, 0.0014], ["Si", 0.3326, 0.6634, 0.0014], ["Si", 0.3326, 0.1636, 0.9999], ["Si", 0.4987, 0.494, 0.9988], ["Si", 0.6635, 0.829, 0.9989], ["Si", 0.4981, 0.9938, 0.0003], ["Si", 0.6631, 0.3274, 0.9982], ["Si", 0.8278, 0.6608, 0.0], ["Si", 0.8321, 0.1642, 0.0002], ["C", 0.1649, 0.6643, 0.014], ["C", 0.3318, 0.9969, 0.0138], ["C", 0.1649, 0.1631, 0.0135], ["C", 0.3341, 0.4977, 0.0145], ["C", 0.4992, 0.8302, 0.0145], ["C", 0.4983, 0.3288, 0.0139], ["C", 0.6628, 0.663, 0.0136], ["C", 0.8309, 0.9957, 0.0135], ["C", 0.6637, 0.1625, 0.0136], ["C", 0.8306, 0.4946, 0.0131], ["C", 0.9963, 0.8298, 0.0141], ["C", 0.9996, 0.3321, 0.0141], ["Si", 0.1659, 0.666, 0.057], ["Si", 0.3334, 0.9998, 0.057], ["Si", 0.1663, 0.1659, 0.0569], ["Si", 0.334, 0.4997, 0.0572], ["Si", 0.5002, 0.8329, 0.0572], ["Si", 0.4999, 0.3326, 0.0568], ["Si", 0.6656, 0.6659, 0.0566], ["Si", 0.8327, 0.9987, 0.0567], ["Si", 0.6659, 0.1661, 0.0567], ["Si", 0.8327, 0.4985, 0.0564], ["Si", 0.999, 0.8327, 0.057], ["Si", 0.9999, 0.3335, 0.0569], ["C", 0.1667, 0.5, 0.0713], ["C", 0.3333, 0.8333, 0.0713], ["C", 0.1667, 1.0, 0.0713], ["C", 0.3333, 0.3333, 0.0713], ["C", 0.5, 0.6667, 0.0713], ["C", 0.5, 0.1667, 0.0713], ["C", 0.6667, 0.5, 0.0713], ["C", 0.8333, 0.8333, 0.0713], ["C", 0.6667, 1.0, 0.0713], ["C", 0.8333, 0.3333, 0.0713], ["C", 0.0, 0.6667, 0.0713], ["C", 0.0, 0.1667, 0.0713], ["Si", 0.1667, 0.5, 0.1142], ["Si", 0.3333, 0.8333, 0.1142], ["Si", 0.1667, 1.0, 0.1142], ["Si", 0.3333, 0.3333, 0.1142], ["Si", 0.5, 0.6667, 0.1142], ["Si", 0.5, 0.1667, 0.1142], ["Si", 0.6667, 0.5, 0.1142], ["Si", 0.8333, 0.8333, 0.1142], ["Si", 0.6667, 1.0, 0.1142], ["Si", 0.8333, 0.3333, 0.1142], ["Si", 0.0, 0.6667, 0.1142], ["Si", 0.0, 0.1667, 0.1142], ["C", 0.1667, 0.6667, 0.1285], ["C", 0.3333, 0.0, 0.1285], ["C", 0.1667, 0.1667, 0.1285], ["C", 0.3333, 0.5, 0.1285], ["C", 0.5, 0.8333, 0.1285], ["C", 0.5, 0.3333, 0.1285], ["C", 0.6667, 0.6667, 0.1285], ["C", 0.8333, 0.0, 0.1285], ["C", 0.6667, 0.1667, 0.1285], ["C", 0.8333, 0.5, 0.1285], ["C", 0.0, 0.8333, 0.1285], ["C", 0.0, 0.3333, 0.1285], ["Si", 0.1667, 0.6667, 0.1714], ["Si", 0.3333, 0.0, 0.1714], ["Si", 0.1667, 0.1667, 0.1714], ["Si", 0.3333, 0.5, 0.1714], ["Si", 0.5, 0.8333, 0.1714], ["Si", 0.5, 0.3333, 0.1714], ["Si", 0.6667, 0.6667, 0.1714], ["Si", 0.8333, 0.0, 0.1714], ["Si", 0.6667, 0.1667, 0.1714], ["Si", 0.8333, 0.5, 0.1714], ["Si", 0.0, 0.8333, 0.1714], ["Si", 0.0, 0.3333, 0.1714], ["C", 1.0, 0.5, 0.1855], ["C", 0.1667, 0.8333, 0.1855], ["C", 0.0, 0.0, 0.1855], ["C", 0.1667, 0.3333, 0.1855], ["C", 0.3333, 0.6667, 0.1855], ["C", 0.3333, 0.1667, 0.1855], ["C", 0.5, 0.5, 0.1855], ["C", 0.6667, 0.8333, 0.1855], ["C", 0.5, 1.0, 0.1855], ["C", 0.6667, 0.3333, 0.1855], ["C", 0.8333, 0.6667, 0.1855], ["C", 0.8333, 0.1667, 0.1855], ["Si", 1.0, 0.5, 0.2285], ["Si", 0.1667, 0.8333, 0.2285], ["Si", 0.0, 0.0, 0.2285], ["Si", 0.1667, 0.3333, 0.2285], ["Si", 0.3333, 0.6667, 0.2285], ["Si", 0.3333, 0.1667, 0.2285], ["Si", 0.5, 0.5, 0.2285], ["Si", 0.6667, 0.8333, 0.2285], ["Si", 0.5, 1.0, 0.2285], ["Si", 0.6667, 0.3333, 0.2285], ["Si", 0.8333, 0.6667, 0.2285], ["Si", 0.8333, 0.1667, 0.2285], ["C", 0.1667, 0.6667, 0.2428], ["C", 0.3333, 0.0, 0.2428], ["C", 0.1667, 0.1667, 0.2428], ["C", 0.3333, 0.5, 0.2428], ["C", 0.5, 0.8333, 0.2428], ["C", 0.5, 0.3333, 0.2428], ["C", 0.6667, 0.6667, 0.2428], ["C", 0.8333, 0.0, 0.2428], ["C", 0.6667, 0.1667, 0.2428], ["C", 0.8333, 0.5, 0.2428], ["C", 0.0, 0.8333, 0.2428], ["C", 0.0, 0.3333, 0.2428], ["H", 0.1667, 0.6667, 0.267], ["H", 0.3333, 0.0, 0.267], ["H", 0.1667, 0.1667, 0.267], ["H", 0.3333, 0.5, 0.267], ["H", 0.5, 0.8333, 0.267], ["H", 0.5, 0.3333, 0.267], ["H", 0.6667, 0.6667, 0.267], ["H", 0.8333, 0.0, 0.267], ["H", 0.6667, 0.1667, 0.267], ["H", 0.8333, 0.5, 0.267], ["H", 0.0, 0.8333, 0.267], ["H", 0.0, 0.3333, 0.267], ["Hf", 0.0813, 0.3097, 0.7514], ["O", 0.6796, 0.8598, 0.6596], ["Y", 0.8039, 0.1588, 0.9185], ["O", 0.002, 0.6419, 0.8938], ["O", 0.4932, 0.5348, 0.7169], ["Hf", 0.1821, 0.7125, 0.8694], ["O", 0.2529, 0.2909, 0.7447], ["O", 0.3282, 0.1558, 0.9613], ["O", 0.791, 0.6268, 0.8307], ["Y", 0.1816, 0.1647, 0.6937], ["O", 0.6637, 0.3528, 0.6581], ["O", 0.9513, 0.1751, 0.7833], ["O", 0.9819, 0.1815, 0.7124], ["O", 0.334, 0.6779, 0.6586], ["O", 0.4801, 0.2222, 0.7715], ["O", 0.6654, 0.0523, 0.8334], ["Y", 0.1686, 0.5067, 0.9316], ["Hf", 0.502, 0.8577, 0.7534], ["Hf", 0.3469, 0.8564, 0.6881], ["O", 0.3236, 0.2951, 0.9061], ["O", 0.8398, 0.8327, 0.7936], ["O", 0.0213, 0.7278, 0.7743], ["O", 0.5688, 0.7335, 0.7766], ["Hf", 0.356, 0.2012, 0.8075], ["Hf", 0.2131, 0.8934, 0.7524], ["O", 0.4818, 0.9739, 0.9622], ["O", 0.4977, 0.4765, 0.9619], ["O", 0.1155, 0.481, 0.7767], ["Y", 0.9742, 0.7698, 0.9313], ["O", 0.33, 0.8228, 0.7747], ["O", 0.8118, 0.3425, 0.7665], ["Hf", 0.3439, 0.4605, 0.8729], ["Hf", 0.9718, 0.5239, 0.79], ["O", 0.8589, 0.1849, 0.6577], ["Hf", 0.9323, 0.3548, 0.6904], ["O", 0.8226, 0.6505, 0.6582], ["Hf", 0.0047, 0.8267, 0.8149], ["O", 0.67, 0.5581, 0.7688], ["O", 0.3368, 0.6601, 0.9641], ["Hf", 0.64, 0.2207, 0.736], ["O", 0.2918, 0.7756, 0.9163], ["Hf", 0.3321, 0.9722, 0.9347], ["O", 0.7268, 0.1479, 0.7061], ["Hf", 0.1473, 0.1727, 0.936], ["Hf", 0.7951, 0.0147, 0.6901], ["O", 0.417, 0.5942, 0.9104], ["O", 0.5998, 0.9588, 0.9022], ["O", 0.1936, 0.3552, 0.6613], ["Hf", 0.7573, 0.7637, 0.7517], ["O", 0.7998, 0.681, 0.7153], ["O", 0.0656, 0.6702, 0.8306], ["Hf", 0.4927, 0.7819, 0.9315], ["O", 0.1399, 0.4551, 0.7124], ["O", 0.9996, 0.4977, 0.6578], ["Hf", 0.3417, 0.544, 0.6905], ["Y", 0.8087, 0.4793, 0.865], ["O", 0.8245, 0.6607, 0.9634], ["O", 0.1826, 0.8363, 0.6581], ["O", 0.2009, 0.5342, 0.8737], ["O", 0.1621, 0.7627, 0.7157], ["O", 0.0365, 0.2406, 0.9118], ["O", 0.0946, 0.9482, 0.852], ["Hf", 0.2736, 0.0991, 0.8732], ["O", 0.7127, 0.8968, 0.7281], ["O", 0.6485, 0.8256, 0.9614], ["O", 0.5013, 0.5109, 0.6603], ["O", 0.4259, 0.995, 0.7255], ["O", 0.1896, 0.0048, 0.7923], ["O", 0.1592, 0.8382, 0.9631], ["O", 0.4586, 0.1706, 0.8418], ["O", 0.6585, 0.4783, 0.8993], ["O", 0.4135, 0.7388, 0.7135], ["O", 0.1783, 0.3376, 0.9637], ["O", 0.4357, 0.4162, 0.7984], ["O", 0.648, 0.3167, 0.9609], ["Hf", 0.5601, 0.0723, 0.8669], ["O", 0.3316, 0.9242, 0.867], ["Hf", 0.4737, 0.4019, 0.7518], ["O", 0.8322, 0.166, 0.964], ["O", 0.4988, 0.5933, 0.8473], ["O", 0.0026, 0.9976, 0.9613], ["Hf", 0.6642, 0.4936, 0.6884], ["Hf", 0.785, 0.1824, 0.7995], ["O", 0.3202, 0.1594, 0.6601], ["O", 0.6341, 0.065, 0.7677], ["O", 0.7319, 0.2536, 0.8837], ["Hf", 0.5306, 0.3577, 0.9309], ["O", 0.2748, 0.2618, 0.8478], ["O", 0.1591, 0.9958, 0.9134], ["O", 0.8605, 0.3761, 0.8236], ["O", 0.5341, 0.3179, 0.717], ["O", 0.9892, 0.9974, 0.6632], ["Hf", 0.6169, 0.621, 0.8102], ["O", 0.0126, 0.504, 0.9613], ["Y", 0.0031, 0.7926, 0.6899], ["O", 0.4933, 0.9921, 0.6588], ["O", 0.4519, 0.1405, 0.9063], ["O", 0.8096, 0.4228, 0.7097], ["O", 0.1114, 0.9763, 0.723]]}, "definitions": "The barrier for holes is the channel's valence edge less the insulator's, and that for electrons is the insulator's conduction edge less the channel's. By our own rule, the glass's valence edge passes over one filled level for every 20 anions, which in oxides usually puts it 0.2 to 0.7 eV under the highest, and with nitrogen can put it further. Its conduction edge passes over up to as many empty levels that are spread over fewer than ten atoms.", "run_times": ["r²SCAN and HSE06 on the channel's crystal (8 atoms): 8 s on 16 vCPUs (Intel Xeon).", "melt, quench and vibrations of the glass with PET-MAD, 6 runs (87 atoms): 1,227 to 1,283 s each on 4 vCPUs (AMD EPYC).", "r²SCAN relaxation of the glass in the DFT code, 6 runs (87 atoms): 89 to 566 s each on 16 vCPUs (AMD EPYC, Intel Xeon).", "levels of the glass in the DFT code, once with HSE06 and twice with dielectric-dependent PBE0, 6 runs (87 atoms): 328 to 394 s each on 16 vCPUs (AMD EPYC).", "melt and quench of the insulator on the channel with PET-MAD, 10 runs (267 atoms): 871 to 2,820 s each on 16 vCPUs (AMD EPYC, Intel Xeon).", "r²SCAN relaxation of the stack in the DFT code, 10 runs (363 atoms): 194 to 399 s each on 16 vCPUs (AMD EPYC, Intel Xeon)."]}